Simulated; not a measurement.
{"formula": "CaTa2O6", "space_group": "P4_2/mnm", "property": "electric field gradients and quadrupole couplings", "method": {"name": "r²SCAN", "program": "dft", "known_error": "In our tests on 74 crystals, 83 quadrupole couplings of various elements lay typically 10% from the measured ones, and within 25% four times in five, though small ones can be far off."}, "notes": ["The gradients are for atoms at rest. Vzz is the tensor's principal value of largest size. A coupling is the size of eQVzz/h, for the isotope's tabulated quadrupole moment Q (Stone, IAEA, INDC(NDS)-0833, 2021). A site's number counts its element's sites in the structure's order.", "Spin–orbit coupling is left out, which can move the gradients at and beside Ta. In our tests it moved some heavy elements' by next to nothing, and Bi's in Bi₂Se₃ by over half.", "The remaining notes are on the crystal's structure and ground state.", "In a wide-gap oxide of Ti, V, Nb, Ta, Mo or W, the gap in r²SCAN is typically 0 to 15% below the measured edge of absorption, by our tests."], "caution": "Some of these results are doubtful; see the notes after them.", "values": {"sites": {"Ca": {"Vzz_1e21_V_per_m2": -3.18, "asymmetry": 0.82, "isotope": "43Ca", "quadrupole_coupling_size_MHz": 3.14, "highest_NQR_line_MHz": 0.624}, "Ta": {"Vzz_1e21_V_per_m2": 5.31, "asymmetry": 0.94, "isotope": "181Ta", "quadrupole_coupling_size_MHz": 407, "highest_NQR_line_MHz": 79.0}, "O1": {"Vzz_1e21_V_per_m2": -1.7, "asymmetry": 0.11, "Vzz_axis": "at right angles to c (towards a neighbouring Ca)", "isotope": "17O", "quadrupole_coupling_size_MHz": 1.05, "highest_NQR_line_MHz": 0.314}, "O2": {"Vzz_1e21_V_per_m2": -3.49, "asymmetry": 0.54, "Vzz_axis": "at right angles to c", "isotope": "17O", "quadrupole_coupling_size_MHz": 2.16, "highest_NQR_line_MHz": 0.617}}}, "structure": {"cell": {"a": 4.864, "c": 9.561}, "sites": [["Ca", "2a", 0, 0, 0], ["Ta", "4e", 0, 0, 0.3327], ["O", "4f", 0.3246, 0.3246, 0], ["O", "8j", 0.2874, 0.2874, 0.3084]], "relaxed_in": "r²SCAN", "starting_structure": "a guess, made by putting other elements into another crystal's structure, and relaxing or resizing it with learned potentials"}, "ground_state": {"method": "r²SCAN", "program": "dft", "energy_above_hull_meV_per_atom": 75, "magnetic_order": "none"}, "notes_on_the_results": {"notes": ["By Löwdin's projections, O1's p orbital along the axis of Vzz holds 1.67 electrons, and the two across it 1.66 each on average; O2's p orbital along the axis of Vzz holds 1.71 electrons, and the two across it 1.63 each on average. These counts move charge from anions to cations, so they compare only between sites with like neighbours, and to about 0.03 electron. In our tests an imbalance of under 0.2 electron followed the gradient poorly.", "Where the asymmetry is near 1, Vzz's sign and axis say little.", "The remaining notes are on the crystal's structure and ground state.", "The crystal lies 75 meV per atom above another structure of this formula, a measured one (COD 9012587) in space group Pnma."]}, "run_times": {"this_property": ["r²SCAN single point with electric field gradients (18 atoms, 192 k-points): 11 s on 4 vCPUs (AMD EPYC).", "r²SCAN single point (18 atoms, 192 k-points): 17 s on 4 vCPUs (AMD EPYC).", "Together these used 1.9 vCPU-minutes."]}}